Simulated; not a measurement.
{"title": "Co-reactant's ligand exchange, on amorphous Ta₂O₅ with 4.7 OH per nm²: first Hf(NEtMe)₄ binds at O–H and loses NEtMe as HNEtMe; and in this step H₂O replaces the grafted group's NEtMe with OH, releasing HNEtMe", "sort": "co-reactant's ligand exchange", "process": "Steps of this sort occur in a co-reactant's half-cycle of atomic layer deposition. These molecules and this surface are one of many combinations that were calculated for comparison, and need not be a working process.", "equation": "O–Hf(NEtMe)₃* + H₂O → O–Hf(NEtMe)₂(OH)* + HNEtMe", "notation": "A star marks what is bound to the surface. The atoms before a grafted atom count the surface's hydrogens that its ligands have taken, and it may be bonded to more. NEtMe is ethylmethylamido.", "surface": "amorphous Ta₂O₅ with 4.7 OH per nm², carrying the product of O–H* + Hf(NEtMe)₄ → O–Hf(NEtMe)₃* + HNEtMe. Its Hf atom is bonded to one O and one OH of the face's own", "molecules": ["Hf(NEtMe)₄, tetrakis(ethylmethylamido)hafnium (TEMAH)", "H₂O, water", "HNEtMe, ethylmethylamine"], "series": [{"series": "on several surfaces: first Hf(NEtMe)₄ binds at X–H and loses NEtMe as HNEtMe; and in this step H₂O replaces the grafted group's NEtMe with OH, releasing HNEtMe", "what_changes": "the surface", "here": "amorphous Ta₂O₅ with 4.7 OH per nm²"}, {"series": "on amorphous Ta₂O₅ with 4.7 OH per nm²: first M(NEtMe)₄ binds at O–H and loses NEtMe as HNEtMe; and in this step H₂O replaces the grafted group's NEtMe with OH, releasing HNEtMe", "what_changes": "the central atom M", "here": "Hf"}, {"series": "on amorphous Ta₂O₅ with 4.7 OH per nm²: first HfL₄ binds at O–H and loses L as HL; and in this step H₂O replaces the grafted group's L with OH, releasing HL", "what_changes": "the ligand L", "here": "NEtMe"}], "method": {"slab": "The slab was cut from a glass that the learned potential PET-MAD-S 1.6 quenched from the melt, and that r²SCAN+rVV10 relaxed to zero stress. Its lower part is held, and carries three split water molecules. That potential placed the water, and annealed the slab, and r²SCAN+rVV10 then chose among several forms. This is one patch of 1.3 nm² of one glass, whose sites differ from each other and from other patches'. For this record DFT relaxed all but the 49 held atoms of the slab's 138 (HfTa₂₄C₉H₃₅N₃O₆₆), in a periodic cell of 11.13 by 11.42 Å at 92° (1.27 nm²) that is 30 Å high.", "dft": "Plane-wave PAW DFT in our DFT code, with a cutoff of 540 eV (around which the plane waves fade out), the Γ point alone, Gaussian smearing of 0.01 eV and a dipole correction. Each gas is one molecule in a box, at the same cutoff. Structures were converged on r²SCAN+rVV10's own forces, to 0.03 eV/Å unless a doubt says otherwise, by our optimiser, in which a learned potential only chooses the next point. Each energy is then a single point with a search for lower electronic states, magnetic ones included. The values in HSE06-D3(BJ), rev-vdW-DF2, RPBE and ωB97M-V are such single points on r²SCAN+rVV10's structures, and not those methods' own minima or saddles. RPBE has no dispersion term, so can put a state that dispersion binds, as it does a large adsorbed molecule, far too high.", "search": "Paths were searched with the potential PET-MAD (PET-MAD-S 1.6, learned from r²SCAN without spin), with D3(BJ) added. From 10 choices of reacting atoms it relaxed 268 poses with the bonds half made, tried to climb from 40 of them to saddles, and drove the bonds from 20 other starts, and found 27 paths, repeats included. The choices were of these sorts: at the grafted Hf, with the molecule's hydrogen going straight to the NEtMe; at the grafted Hf, with the molecule's proton passed on by an OH bonded to one Ta; at the grafted Hf, with the molecule's proton passed on by an OH bonded to two Ta; at the grafted Hf, with the molecule's proton passed on by an OH bonded to one Hf and one Ta. A second learned potential made 172 further searches for saddles and relaxed 200 poses of the adsorbed gas. 6 of the lowest paths were then tried in DFT. The record gives one that runs downhill from the gas if there is one, and otherwise the lowest, preferring those without side reactions. Each saddle has a negative curvature in DFT, and was followed down on both sides. A lower path, or another reaction altogether, may exist. Any barrier between the gas and the path's start wasn't searched for in DFT.", "zero_point_terms": "They are harmonic, from the vibrations of 17 atoms at and around the reacting bonds, with all the others held. Each is for r²SCAN+rVV10's own states, and needn't suit a method whose value is between others. None is given for a value whose free molecule isn't wholly among those atoms.", "warnings": "The optimiser's points go through the program's interface for dynamics, which can warn of a trajectory's energy whenever the search jumps to an unrelated structure. A real change of electronic state at a given structure shows against its single point, and is then listed as a doubt."}, "known_errors": ["This sort of step missed our check against measurements. Against 4 measured apparent activation energies, of silanes with silica's OH and of water with Al–CH₃, with zero-point terms added, r²SCAN+rVV10 was off by 0.27 eV on average (31% of their mean size), and too low in 2. On the same structures the error was 0.26 eV (30%) in HSE06-D3(BJ), 0.28 eV (33%) in rev-vdW-DF2, 0.48 eV (56%) in RPBE. Of 5 differences over 0.3 eV between those cases, r²SCAN+rVV10 had the right sign in 3, and was off by 0.45 eV (55%) on average. One reference was measured in supercritical CO₂, and one is our slope through two measured rates. No barrier of a metal precursor, or on a nitride, was checked. As a rough test of energies, one molecule's ligand exchanges in r²SCAN+rVV10 released this share of a whole cycle's measured heat, which includes the film's condensation: 72% for Al₂O₃.", "In 97 random steps of this kind, searched with one potential, a second search with twice the tries found a path more than 0.1 eV lower, or one with no barrier, in 16, where barriers averaged 0.9 eV. Three slower ones hadn't ended, and neither search can find a mechanism that wasn't among its routes.", "On our structures, mostly of non-metals, VASP's single points repeated 133 of r²SCAN+rVV10's barriers to 0.008 eV on average (1% of their mean size), and 159 reaction energies to 0.012 eV (1%). A finer k-mesh moved such values by under 0.01 eV on average (under 1%), and by 0.17 eV at most.", "Energies are electronic ones, extrapolated to no smearing, with no zero-point, thermal or entropy terms and no spin–orbit coupling. They hold for this slab and coverage, and the slab's size wasn't varied for this case."], "doubts": ["Some of these results are doubtful; see the notes after them."], "reacting_bonds": {"site_and_mechanism": "at the grafted Hf, with the molecule's hydrogen going straight to the NEtMe", "bonds_to_form": ["H140–N117", "Hf102–O139"], "bonds_to_break": ["O139–H140"], "bonds_free_to_break_or_stay": ["Hf102–N117"]}, "outcome": "One saddle was found on the path. The path's largest rise is from the path's end to the products apart.", "values": [{"quantity": "barrier", "definition": "The energy of the saddle less that of the adsorbed complex. The path itself starts 0.61 eV above the latter, and no barrier between those two was calculated.", "eV": {"r²SCAN+rVV10": 0.68, "HSE06-D3(BJ)": 0.8, "rev-vdW-DF2": 0.76, "RPBE": 0.55, "ωB97M-V": 0.59}, "agreement": "The slab's 4 methods with dispersion span 0.21 eV, or 31% of r²SCAN+rVV10's value.", "zero_point_term_to_add_eV": {"r²SCAN+rVV10": -0.06}}, {"quantity": "saddle's energy from the gas", "definition": "The energy of the saddle less that of the reactants apart. It's negative where the saddle lies below the gas's level.", "eV": {"r²SCAN+rVV10": -0.2, "HSE06-D3(BJ)": -0.05, "rev-vdW-DF2": -0.06, "RPBE": 0.12, "ωB97M-V": -0.18}, "agreement": "The slab's 4 methods with dispersion agree on the sign, and span 0.15 eV, or 75% of r²SCAN+rVV10's value. RPBE, without dispersion, has the opposite sign to r²SCAN+rVV10.", "zero_point_term_to_add_eV": {"r²SCAN+rVV10": 0.04}}, {"quantity": "reverse barrier", "definition": "The energy of the saddle less that of the path's end.", "eV": {"r²SCAN+rVV10": 0.96, "HSE06-D3(BJ)": 0.94, "rev-vdW-DF2": 0.92, "RPBE": 1.05, "ωB97M-V": 1.09}, "agreement": "The slab's 4 methods with dispersion span 0.17 eV, or 18% of r²SCAN+rVV10's value.", "zero_point_term_to_add_eV": {"r²SCAN+rVV10": -0.13}}, {"quantity": "largest rise", "definition": "Each method's own largest rise from one state to a later one, between the reactants and the products, among the states that it calculated. In r²SCAN+rVV10 it's from the path's end to the products apart.", "eV": {"r²SCAN+rVV10": 0.98, "HSE06-D3(BJ)": 0.89, "rev-vdW-DF2": 0.84, "RPBE": 0.55, "ωB97M-V": 1.06}, "agreement": "The slab's 4 methods with dispersion span 0.22 eV, or 22% of r²SCAN+rVV10's value."}, {"quantity": "adsorption energy", "definition": "The energy of the adsorbed complex less that of the reactants apart. It's negative where the gas binds, before it reacts. Only places near the reacting sites were searched.", "eV": {"r²SCAN+rVV10": -0.88, "HSE06-D3(BJ)": -0.84, "rev-vdW-DF2": -0.82, "RPBE": -0.44, "ωB97M-V": -0.77}, "agreement": "The slab's 4 methods with dispersion agree on the sign, and span 0.11 eV, or 12% of r²SCAN+rVV10's value. RPBE, without dispersion, has the same sign as r²SCAN+rVV10.", "zero_point_term_to_add_eV": {"r²SCAN+rVV10": 0.11}}, {"quantity": "reaction energy", "definition": "The energy of the products apart less that of the reactants apart. It's negative where the step releases energy. The surface after was relaxed from this path's end, and may not be in its lowest form.", "eV": {"r²SCAN+rVV10": -0.19, "HSE06-D3(BJ)": -0.1, "rev-vdW-DF2": -0.14, "RPBE": -0.93, "ωB97M-V": -0.21}, "agreement": "The slab's 4 methods with dispersion agree on the sign, and span 0.11 eV, or 58% of r²SCAN+rVV10's value. RPBE, without dispersion, has the same sign as r²SCAN+rVV10."}, {"quantity": "reaction energy to the lowest product found", "definition": "The same equation's energy, to the lowest product of a separate search over sites and conformers, which a learned potential proposed and DFT relaxed. No path to that product was calculated. This case's series take this value. Its route or site, before it relaxed: at the grafted Hf, with the molecule's proton passed on by an OH bonded to one Ta. In it O94 is bonded to H140 and Ta77; Hf102 is bonded to N117, N105, O139, O100 and O84; O139 is bonded to H141 and Hf102; H140 is bonded to O94.", "eV": {"r²SCAN+rVV10": -0.63, "HSE06-D3(BJ)": -0.58, "rev-vdW-DF2": -0.56, "RPBE": -1.32, "ωB97M-V": -0.62}, "agreement": "The slab's 4 methods with dispersion agree on the sign, and span 0.07 eV, or 11% of r²SCAN+rVV10's value. RPBE, without dispersion, has the same sign as r²SCAN+rVV10."}, {"quantity": "reaction energy before anything leaves", "definition": "The energy of the path's end less that of the reactants apart.", "eV": {"r²SCAN+rVV10": -1.17, "HSE06-D3(BJ)": -0.99, "rev-vdW-DF2": -0.98, "RPBE": -0.94, "ωB97M-V": -1.27}, "agreement": "The slab's 4 methods with dispersion agree on the sign, and span 0.29 eV, or 25% of r²SCAN+rVV10's value. RPBE, without dispersion, has the same sign as r²SCAN+rVV10.", "zero_point_term_to_add_eV": {"r²SCAN+rVV10": 0.17}}, {"quantity": "desorption energy of what leaves", "definition": "The energy of the products apart less that of the path's end. It includes the surface's relaxation afterwards, and no barrier to it was searched for.", "eV": {"r²SCAN+rVV10": 0.98, "HSE06-D3(BJ)": 0.89, "rev-vdW-DF2": 0.84, "RPBE": 0.01, "ωB97M-V": 1.06}, "agreement": "The slab's 4 methods with dispersion agree on the sign, and span 0.22 eV, or 22% of r²SCAN+rVV10's value."}], "rate_constants": {"about": "log₁₀ of rates in s⁻¹ over one saddle at one site, by harmonic transition-state theory. Each takes its method's energies, and r²SCAN+rVV10's quantum vibrations of the atoms that the zero-point terms cover, with those under 50 cm⁻¹ raised to that. The spread is that of the methods with dispersion. It isn't the whole error, since tunnelling, other paths, anharmonic motion and the other atoms' entropy are left out. None is given where a barrier is too low for the theory, or from a molecule that the method binds by under 3kT. They haven't been checked against measurements, and aren't rates of growth or etching.", "tables": [{"of": "From the gas over the saddle. It's for a free site and an ideal gas at 1 Torr, and holds while adsorbed molecules mostly desorb again. None is given where they would mostly fill the site.", "rates": [{"celsius": 100, "log10_per_second": {"r²SCAN+rVV10": null, "HSE06-D3(BJ)": 2.0, "rev-vdW-DF2": 2.2, "RPBE": -0.2, "ωB97M-V": 3.8}}, {"celsius": 200, "log10_per_second": {"r²SCAN+rVV10": 3.6, "HSE06-D3(BJ)": 1.9, "rev-vdW-DF2": 2.0, "RPBE": 0.1, "ωB97M-V": 3.3}, "spread_in_decades": 1.7}, {"celsius": 300, "log10_per_second": {"r²SCAN+rVV10": 3.2, "HSE06-D3(BJ)": 1.8, "rev-vdW-DF2": 1.9, "RPBE": 0.4, "ωB97M-V": 3.0}, "spread_in_decades": 1.4}, {"celsius": 400, "log10_per_second": {"r²SCAN+rVV10": 3.0, "HSE06-D3(BJ)": 1.8, "rev-vdW-DF2": 1.9, "RPBE": 0.6, "ωB97M-V": 2.8}, "spread_in_decades": 1.2}]}, {"of": "From the adsorbed complex over the saddle. The molecule can desorb instead, so this doesn't rank gases by how readily they react. Another stretch of the step rises by more than this barrier, so the whole step can be slower.", "rates": [{"celsius": 100, "log10_per_second": {"r²SCAN+rVV10": 3.9, "HSE06-D3(BJ)": 2.3, "rev-vdW-DF2": 2.8, "RPBE": 5.6, "ωB97M-V": 5.1}, "spread_in_decades": 2.8}, {"celsius": 200, "log10_per_second": {"r²SCAN+rVV10": 5.7, "HSE06-D3(BJ)": 4.4, "rev-vdW-DF2": 4.8, "RPBE": 7.0, "ωB97M-V": 6.6}, "spread_in_decades": 2.2}, {"celsius": 300, "log10_per_second": {"r²SCAN+rVV10": 6.8, "HSE06-D3(BJ)": 5.7, "rev-vdW-DF2": 6.0, "RPBE": 7.9, "ωB97M-V": 7.6}, "spread_in_decades": 1.9}, {"celsius": 400, "log10_per_second": {"r²SCAN+rVV10": 7.6, "HSE06-D3(BJ)": 6.7, "rev-vdW-DF2": 7.0, "RPBE": 8.5, "ωB97M-V": 8.3}, "spread_in_decades": 1.6}]}, {"of": "Backwards from the path's end over the saddle. The molecule can desorb instead, so this doesn't rank gases by how readily they react.", "rates": [{"celsius": 100, "log10_per_second": {"r²SCAN+rVV10": 1.2, "HSE06-D3(BJ)": 1.5, "rev-vdW-DF2": 1.8, "RPBE": null, "ωB97M-V": -0.4}, "spread_in_decades": 2.2}, {"celsius": 200, "log10_per_second": {"r²SCAN+rVV10": 3.6, "HSE06-D3(BJ)": 3.9, "rev-vdW-DF2": 4.1, "RPBE": null, "ωB97M-V": 2.3}, "spread_in_decades": 1.8}, {"celsius": 300, "log10_per_second": {"r²SCAN+rVV10": 5.2, "HSE06-D3(BJ)": 5.4, "rev-vdW-DF2": 5.6, "RPBE": null, "ωB97M-V": 4.1}, "spread_in_decades": 1.5}, {"celsius": 400, "log10_per_second": {"r²SCAN+rVV10": 6.3, "HSE06-D3(BJ)": 6.5, "rev-vdW-DF2": 6.6, "RPBE": null, "ωB97M-V": 5.4}, "spread_in_decades": 1.2}]}]}, "states": {"about": "All of these are r²SCAN+rVV10's, unless a key names another method. An atom's number is its place in the cell, and a bonded neighbour is any atom within about 1.3 times the sum of the covalent radii, which at a saddle can be a mere contact. Energies count from the surface before the step, with any arriving gas far away. An imaginary wavenumber is from DFT's curvature along a direction that the optimiser's model gave, so its size is a lower limit. Stiff vibrations are the harmonic ones above 1300 cm⁻¹, of the atoms around the reacting bonds alone. A slab's gap and edges are those of the whole thin slab at its k-points, surface states and underside included, so they aren't the material's own. Where a molecule has no bound empty level, its LUMO is a state of its box. The dipole is the whole cell's, and is positive where its positive end is on top.", "in_order": [{"state": "the surface before the step", "is": "a minimum", "lengths_Å": {"Hf102–N117": 2.05}, "bonded_neighbours_Å": {"Hf102": "N105 2.03, N117 2.05, N129 2.08, O100 2.13, O84 2.32", "N117": "C118 1.45, C116 1.46, Hf102 2.05"}, "bader_charges_e": {"Hf102": 2.51, "N117": -1.23}, "gap_eV": {"r²SCAN+rVV10": 1.98, "HSE06-D3(BJ)": 2.88}, "band_edges_from_the_vacuum_eV": {"r²SCAN+rVV10": {"highest_filled": -4.69, "lowest_empty": -2.71}, "HSE06-D3(BJ)": {"highest_filled": -5.29, "lowest_empty": -2.41}}, "dipole_e_Å": 0.48}, {"state": "the arriving gas", "is": "a molecule of H₂O", "lengths_Å": {"O139–H140": 0.96}, "stiff_vibrations_per_cm": [1642, 3811, 3913], "bonded_neighbours_Å": {"O139": "H140 0.96, H141 0.96", "H140": "O139 0.96"}, "bader_charges_e": {"O139": -1.13, "H140": 0.57}, "homo_lumo_gap_eV": {"r²SCAN+rVV10": 7.22, "HSE06-D3(BJ)": 7.97}}, {"state": "the adsorbed complex", "is": "a minimum off the path, the lowest that was found with the gas whole, which may lie at another site", "energy_eV": -0.88, "lengths_Å": {"O139–H140": 0.99, "O139–H99": 1.56, "H140–O94": 1.67}, "bonded_neighbours_Å": {"O94": "H95 1.02, Ta77 1.93", "H99": "O82 1.02", "O139": "H141 0.96, H140 0.99", "H140": "O139 0.99"}, "bader_charges_e": {"O94": -1.25, "H99": 0.66, "O139": -1.2, "H140": 0.65, "sum over the atoms from the gas": 0.02}, "gap_eV": {"r²SCAN+rVV10": 2.01, "HSE06-D3(BJ)": 2.91}, "dipole_e_Å": 0.42}, {"state": "the path's start", "is": "a minimum", "energy_eV": -0.27, "lengths_Å": {"H140–N117": 2.18, "Hf102–O139": 2.36, "O139–H140": 0.98, "Hf102–N117": 2.12}, "other_bonds_since_the_reactants": "O94–Hf102 formed"}, {"state": "the saddle", "is": "a saddle", "energy_eV": -0.2, "lengths_Å": {"H140–N117": 1.47, "Hf102–O139": 2.27, "O139–H140": 1.11, "Hf102–N117": 2.24}, "angles_deg": {"O139–H140–N117": 145, "Hf102–N117–H140": 71, "H140–O139–Hf102": 74, "N117–Hf102–O139": 66}, "imaginary_wavenumber_per_cm": 485, "bonded_neighbours_Å": {"Hf102": "N105 2.07, N129 2.07, N117 2.24, H140 2.24, O94 2.25, O139 2.27, O100 2.33, O84 2.41", "N117": "C118 1.46, C116 1.46, Hf102 2.24", "O139": "H141 0.97, H140 1.11, Hf102 2.27", "H140": "O139 1.11, Hf102 2.24"}, "bader_charges_e": {"Hf102": 2.6, "N117": -1.22, "O139": -1.26, "H140": 0.57}, "gap_eV": {"r²SCAN+rVV10": 1.27, "HSE06-D3(BJ)": 2.17}, "dipole_e_Å": 0.14, "other_bonds_since_the_reactants": "O94–Hf102 formed"}, {"state": "the path's end", "is": "a minimum", "energy_eV": -1.17, "lengths_Å": {"H140–N117": 1.02, "Hf102–O139": 1.99, "O139–H140": 2.53, "Hf102–N117": 2.4}, "bonded_neighbours_Å": {"Hf102": "O139 1.99, O94 2.24, O100 2.41, O84 2.43, N129 2.07, N105 2.12, N117 2.40", "N117": "H140 1.02, C118 1.47, C116 1.48, Hf102 2.40", "O139": "H141 0.96, Hf102 1.99", "H140": "N117 1.02"}, "bader_charges_e": {"Hf102": 2.63, "N117": -1.09, "O139": -1.26, "H140": 0.39}, "gap_eV": {"r²SCAN+rVV10": 1.6, "HSE06-D3(BJ)": 2.52}, "dipole_e_Å": 0.44, "other_bonds_since_the_reactants": "O94–Hf102 formed"}, {"state": "the surface after the step", "is": "a minimum", "lengths_Å": {"Hf102–O139": 1.97}, "stiff_vibrations_per_cm": [3759, 3867], "bonded_neighbours_Å": {"Hf102": "O139 1.97, O94 2.18, O84 2.30, O100 2.41, N129 2.05, N105 2.06", "O139": "H141 0.96, Hf102 1.97"}, "bader_charges_e": {"Hf102": 2.58, "O139": -1.24}, "gap_eV": {"r²SCAN+rVV10": 1.47, "HSE06-D3(BJ)": 2.39}, "band_edges_from_the_vacuum_eV": {"r²SCAN+rVV10": {"highest_filled": -4.78, "lowest_empty": -3.31}, "HSE06-D3(BJ)": {"highest_filled": -5.4, "lowest_empty": -3.01}}, "dipole_e_Å": 0.06, "other_bonds_since_the_reactants": "O94–Hf102 formed"}, {"state": "the leaving gas", "is": "a molecule of C₃H₉N", "lengths_Å": {"H140–N117": 1.01}, "bonded_neighbours_Å": {"N117": "H140 1.01, C118 1.45, C116 1.45", "H140": "N117 1.01"}, "bader_charges_e": {"N117": -1.03, "H140": 0.33}, "homo_lumo_gap_eV": {"r²SCAN+rVV10": 5.15, "HSE06-D3(BJ)": 5.6}}]}, "structures": {"about": "Positions in Å of the reacting groups and the atoms that hold them, with the vacuum along +z. The slab is periodic in its plane, so two bonded atoms may be printed a cell apart. The minima and saddles are r²SCAN+rVV10's.", "the path's start": "O84 5.30 9.83 16.18; O94 5.80 11.41 17.94; O100 3.76 8.08 17.01; Hf102 4.78 9.49 18.59; N105 6.36 8.16 18.64; C115 1.40 6.92 19.03; C116 2.79 7.21 19.61; N117 3.17 8.61 19.65; C118 2.43 9.30 20.70; H119 1.29 7.31 18.02; H120 0.62 7.38 19.65; H121 1.21 5.85 19.00; H122 2.83 6.79 20.63; H123 3.54 6.64 19.04; H124 2.78 10.33 20.80; H125 2.55 8.81 21.67; H126 1.35 9.34 20.50; N129 5.25 10.45 20.38; O139 2.93 10.71 17.80; H140 2.35 10.04 18.21; H141 2.80 10.59 16.83", "the saddle": "O84 5.28 9.82 16.20; O94 5.82 11.39 17.95; O100 3.74 8.06 17.00; Hf102 4.74 9.51 18.52; N105 6.21 8.07 18.66; C115 1.03 7.21 18.73; C116 2.38 7.38 19.44; N117 2.85 8.77 19.48; C118 2.29 9.44 20.65; H119 1.09 7.51 17.68; H120 0.27 7.83 19.20; H121 0.70 6.17 18.76; H122 2.28 7.00 20.47; H123 3.12 6.73 18.97; H124 2.52 10.51 20.62; H125 2.68 9.03 21.59; H126 1.20 9.34 20.68; N129 5.16 10.36 20.36; O139 2.87 10.62 17.86; H140 2.51 9.74 18.44; H141 2.63 10.51 16.93", "the path's end": "O84 5.29 9.82 16.19; O94 5.90 11.36 17.97; O100 3.70 7.98 16.98; Hf102 4.64 9.59 18.51; N105 6.19 8.15 18.69; C115 2.01 5.95 19.85; C116 3.22 6.88 19.94; N117 2.92 8.28 19.56; C118 2.14 8.99 20.58; H119 1.62 5.93 18.83; H120 1.21 6.25 20.52; H121 2.30 4.93 20.11; H122 3.63 6.89 20.95; H123 4.01 6.51 19.28; H124 1.93 9.99 20.20; H125 2.73 9.08 21.49; H126 1.20 8.48 20.81; N129 4.85 10.44 20.39; O139 3.01 10.57 17.92; H140 2.36 8.26 18.71; H141 2.54 10.53 17.09"}, "notes_on_the_results": {"doubts": ["The path's start lies 0.61 eV above the adsorbed complex. No path up to it was converged, so a higher saddle may lie there. Or a much easier way may start from that complex.", "One of the potential's lowest adsorbed complexes reacted as DFT relaxed it, by this step or another, so there may be a way with no barrier, or a deeper well before the saddle."]}, "run_times": ["search for the lowest product with the learned potential PET-MAD and D3(BJ), 2 runs (141 to 151 atoms): 695 to 957 s each on 16 vCPUs (AMD EPYC).", "first guesses at the step's saddles with the learned potential PET-MAD and D3(BJ), 2 runs (141 to 151 atoms): 681 to 1,049 s each on 16 vCPUs (AMD EPYC).", "relaxations with a learned potential, and not DFT, 3 runs (128 to 141 atoms): 43 to 50 s each on one shared H100.", "checks of the proposed structures with the learned potential PET-MAD and D3(BJ), 3 runs (141 to 151 atoms): 172 to 870 s each on 8 vCPUs (AMD EPYC, Intel Xeon).", "r²SCAN+rVV10 relaxation in our DFT code, with the learned potential PET-MAD choosing the steps, 15 runs (102 to 141 atoms): 77 to 728 s each on 16 vCPUs (AMD EPYC, Intel Xeon).", "r²SCAN+rVV10 single point in our DFT code, with a search for lower electronic states, 18 runs (102 to 141 atoms): 96 to 342 s each on 16 vCPUs (AMD EPYC, Intel Xeon, Intel Xeon 6975P-C).", "r²SCAN+rVV10 relaxation of a molecule in our DFT code, with the learned potential PET-MAD choosing the steps (49 atoms): 60 s on 16 vCPUs (AMD EPYC).", "r²SCAN+rVV10 single point of a molecule in our DFT code, with a search for lower electronic states (49 atoms): 68 s on 16 vCPUs (AMD EPYC).", "search for the step's paths with the learned potential PET-MAD and D3(BJ) (141 atoms): 12,611 s on 16 vCPUs (AMD EPYC).", "searches for saddles and their ends with a learned potential, and not DFT, 3 runs (141 atoms): 46 to 790 s each on one shared H100.", "turning groups about their bonds, with no energies: 3 s on 4 vCPUs (AMD EPYC).", "r²SCAN+rVV10 relaxation of a molecule in our DFT code, with the learned potential PET-MAD choosing the steps, 3 runs (3 to 13 atoms): 12 to 48 s each on 8 vCPUs (AMD EPYC, Intel Xeon).", "r²SCAN+rVV10 single point of a molecule in our DFT code, with a search for lower electronic states, 3 runs (3 to 13 atoms): 15 to 42 s each on 8 vCPUs (AMD EPYC, Intel Xeon).", "r²SCAN+rVV10 search for saddles and their ends in our DFT code, with the learned potential PET-MAD choosing the steps (141 atoms): 2,607 s on 16 vCPUs (AMD EPYC).", "rev-vdW-DF2 single point in our DFT code, with a search for lower electronic states, 2 runs (128 to 138 atoms): 78 to 130 s each on 16 vCPUs (AMD EPYC, Intel Xeon).", "RPBE single point in our DFT code, with a search for lower electronic states, 2 runs (128 to 138 atoms): 76 to 143 s each on 16 vCPUs (AMD EPYC).", "HSE06-D3(BJ) single point in our DFT code, with a search for lower electronic states, 2 runs (128 to 138 atoms): 31 s each on one H100.", "ωB97M-V single point in our DFT code, with a search for lower electronic states, 2 runs (128 to 138 atoms): 48 to 53 s each on one H100.", "rev-vdW-DF2 single point of a molecule in our DFT code, with a search for lower electronic states, 2 runs (3 to 13 atoms): 11 to 20 s each on 8 vCPUs (AMD EPYC).", "RPBE single point of a molecule in our DFT code, with a search for lower electronic states, 2 runs (3 to 13 atoms): 6 to 14 s each on 8 vCPUs (AMD EPYC).", "HSE06-D3(BJ) single point of a molecule in our DFT code, with a search for lower electronic states, 2 runs (3 to 13 atoms): 12 to 29 s each on 8 vCPUs (AMD EPYC).", "ωB97M-V single point of a molecule in our DFT code, with a search for lower electronic states, 2 runs (3 to 13 atoms): 34 to 70 s each on 8 vCPUs (AMD EPYC).", "rev-vdW-DF2 single points on 4 structures in our DFT code, with a search for lower electronic states (141 atoms): 2,133 s on 16 vCPUs (Intel Xeon).", "RPBE single points on 4 structures in our DFT code, with a search for lower electronic states (141 atoms): 447 s on 16 vCPUs (Intel Xeon).", "HSE06-D3(BJ) single points on 4 structures in our DFT code, with a search for lower electronic states (141 atoms): 117 s on one H100.", "ωB97M-V single points on 4 structures in our DFT code, with a search for lower electronic states (141 atoms): 222 s on one H100.", "r²SCAN+rVV10 force constants by finite differences in our DFT code, 5 runs (128 to 141 atoms): 1,214 to 3,100 s each on 16 vCPUs (AMD EPYC, Intel Xeon).", "r²SCAN+rVV10 force constants by finite differences in our DFT code, 2 runs (3 to 13 atoms): 35 to 175 s each on 8 vCPUs (AMD EPYC)."]}